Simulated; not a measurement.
{"material": "amorphous Zr₅₄Hf₂₇Al₁₉ oxide", "nominal_atomic_percent": {"Al": 6.54, "Hf": 9.29, "O": 65.58, "Zr": 18.59}, "how_its_cells_were_made": "The learned potential PET-MAD-S 1.6 cooled 6 melts of about 98 atoms (starting temperature 4000 to 4500 K) at 89 to 300 K/ps, with its pressure corrected to DFT's, to 45% of their starting temperature, and then to 300 K in a few ps. VASP, in r²SCAN+rVV10 without spin, then relaxed each glass's atoms and volume at 0 K. Springs kept the hot anions from pairing. So fast a quench leaves more disorder than a real glass has, and the composition may really crystallise or unmix.", "cell": "Number 4 of 6. One cell's values scatter about the glass's.", "atoms_in_the_cell": {"Al": 8, "Hf": 9, "O": 66, "Zr": 18}, "structure": {"method": "A learned potential's quench, last relaxed in r²SCAN+rVV10 by our DFT code.", "cubic_cell_side_angstrom": 10.732, "positions_angstrom": {"Al": [[7.14, 0.31, 8.48], [9.5, 9.8, 6.31], [10.6, 1.4, 1.77], [5.18, 0.46, 1.36], [3.27, 10.33, 3.01], [10.28, 1.46, 7.29], [3.45, 6.54, 7.34], [4.9, 9.45, 6.7]], "Hf": [[3.09, 4.61, 4.92], [6.37, 6.45, 5.74], [0.67, 4.16, 7.95], [9.56, 0.14, 10.03], [1.51, 9.4, 0.07], [0.53, 7.52, 8.21], [4.49, 8.85, 9.48], [9.55, 9.23, 2.93], [7.97, 5.74, 2.97]], "O": [[0.39, 8.32, 4.17], [5.82, 3.92, 8.73], [1.61, 3.29, 4.27], [3.15, 8.53, 4.12], [7.13, 3.59, 5.86], [1.14, 5.86, 4.16], [8.37, 7.0, 10.35], [1.28, 5.41, 1.5], [2.94, 10.24, 9.66], [8.9, 0.1, 7.61], [7.57, 3.63, 2.69], [5.62, 10.06, 8.24], [4.43, 5.82, 6.03], [7.8, 9.88, 9.72], [6.62, 1.58, 7.33], [0.62, 0.37, 0.49], [6.09, 1.85, 0.91], [10.7, 0.15, 3.07], [9.41, 4.8, 1.51], [0.96, 7.61, 0.92], [8.19, 6.8, 4.81], [0.38, 10.6, 6.13], [7.11, 5.9, 7.52], [3.86, 2.22, 7.06], [3.09, 10.08, 6.92], [3.49, 5.77, 3.33], [4.4, 3.27, 4.53], [8.64, 9.72, 4.8], [7.9, 1.69, 9.42], [9.13, 1.56, 0.84], [10.03, 8.18, 6.71], [5.46, 9.8, 0.33], [6.32, 4.79, 0.63], [0.41, 5.93, 9.5], [2.45, 4.73, 7.01], [9.71, 3.09, 7.87], [3.72, 4.35, 0.78], [10.09, 2.46, 3.23], [1.19, 2.3, 6.89], [9.43, 9.34, 0.89], [2.4, 9.3, 1.89], [2.33, 0.28, 4.35], [0.42, 0.88, 8.76], [6.05, 8.46, 5.59], [5.86, 7.51, 10.09], [7.54, 9.52, 2.49], [9.63, 1.82, 5.63], [8.21, 4.29, 9.71], [5.14, 0.05, 5.55], [10.61, 5.73, 6.98], [6.7, 7.04, 1.89], [4.48, 7.96, 7.61], [3.47, 1.97, 9.55], [5.05, 10.32, 2.92], [1.94, 3.93, 9.57], [9.49, 4.77, 4.26], [2.38, 7.77, 9.45], [9.46, 7.16, 2.5], [6.11, 5.6, 3.85], [3.84, 5.74, 8.93], [3.63, 7.0, 1.13], [3.49, 1.02, 1.69], [1.07, 2.73, 1.55], [10.72, 9.05, 9.35], [1.98, 7.49, 6.74], [6.98, 1.31, 4.31]], "Zr": [[2.46, 0.88, 8.08], [3.89, 3.69, 8.47], [2.15, 7.29, 2.72], [5.47, 2.03, 5.69], [6.79, 5.79, 9.54], [7.61, 3.02, 0.61], [10.2, 6.6, 5.2], [10.03, 6.45, 0.58], [7.29, 8.65, 0.57], [1.87, 9.21, 5.47], [2.43, 5.91, 10.53], [7.65, 3.25, 7.95], [5.06, 5.74, 1.95], [0.34, 4.28, 2.89], [6.61, 10.01, 4.24], [8.32, 2.83, 4.38], [2.81, 2.6, 0.64], [0.7, 1.51, 4.64]]}}, "density": {"method": "The volume that VASP's r²SCAN+rVV10 gave after the learned potential's quench.", "known_error": "It was 4% from the measured density (root mean square) in 45 oxide glasses and dense films.", "g_per_cm3": 6.07}, "thermal_conductivity": {"method": "Calculated by the harmonic theory of Allen and Feldman, in r²SCAN+rVV10 without spin, by our plane-wave PAW DFT code. That relaxed the cell's atoms again at its volume, to 0.003 eV/Å, and found its force constants by perturbation theory, at 500 eV and Γ. They were interpolated to 4×4×4 wavevectors, with the long-ranged forces of the Born charges. A mode's diffusivity sums its couplings to the others by the heat flux, and we gave that sum's delta function a Gaussian's standard deviation of 1.2 meV, which is four spacings of the lower half of the modes. The modes have Bose–Einstein statistics, and the structure is frozen at every temperature. Anharmonicity, the long free paths of sound waves, any electrons' heat and a film's interfaces are left out.", "known_error": "It usually reads low, and it failed its check on films. For about 55 bulk oxide glasses at room temperature, it gave a median 0.8 of the measured value, and 0.65 to 1.1 for eight in ten. About a quarter of those were measured as diffusivities, which we multiplied by our own heat capacities. For 19 oxide and nitride films the median was 0.8 too, but that range was 0.5 to 1.6, and it predicted the changes between one laboratory's films no better than assuming none. In–Zn and In–Ga–Zn oxides read 0.45 to 0.75, and no oxide of Hf or Zr could be checked. Other temperatures are nearly unchecked, and the cold values can be much lower still, as Si₃N₄'s was at 100 K.", "at_300_k_w_per_m_k": 0.95, "along_x_y_and_z_at_300_k_w_per_m_k": [0.935, 0.971, 0.944], "by_temperature_w_per_m_k": {"100 K": 0.435, "150 K": 0.628, "200 K": 0.772, "250 K": 0.876, "300 K": 0.95, "400 K": 1.04, "500 K": 1.1, "600 K": 1.13}}, "dielectric_response": {"method": "Perturbation theory in r²SCAN+rVV10 by our DFT code, on a shifted 2×2×2 mesh, with the ions' part from the harmonic modes at Γ. One soft mode can dominate that part in a cell.", "known_error": "These weren't themselves checked against measurements. In 356 oxide cells both constants were a median 2% above those of a method in VASP, whose static constant erred by about 25% against measured oxides. That one was 1.6 to 1.8 times too high for five of nine films with much La or Zr, and only 0.4 to 0.6 of the four highest measured constants, those of Nb₂O₅, SrTa₂O₆, LaLuO₃ and a bismuth borate.", "electronic_dielectric_constant": 4.2, "static_dielectric_constant": 19.2, "mean_born_charges_e": {"Al": 3.06, "Hf": 4.92, "O": -2.41, "Zr": 5.04}}, "notes_on_the_results": {"remarks": ["1 of the 6 melts showed Bragg peaks at first, and ended amorphous only when cooled again, faster."]}, "run_times": ["r²SCAN+rVV10 relaxation, perturbation theory with a field and Allen–Feldman sums in our DFT code (101 atoms): 572 s on 16 vCPUs (AMD EPYC)."]}